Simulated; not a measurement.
{"formula": "Zr3Ti2Ga3", "space_group": "P6_3/mcm", "property": "surface energy and work function", "of": {"face": "(0 0 0 1)", "terminations": ["Zr3Ga3, with 2 Ti at 1.37 Å beneath it as cut", "2 Ti, with Zr3Ga3 at 1.37 Å beneath it as cut"]}, "method": {"name": "r²SCAN on a slab", "program": "dft", "known_error": "In our r²SCAN tests on four faces of Fe and Ni, work functions were 0.25 to 1.0 eV too low, and Fe's mean surface energy matched measurement; other magnets' are untested."}, "notes": ["The slab was started in the crystal's magnetic order, and no other was tried at the face.", "The surface stress is rough: in our test on one face of a metal, it went from 0.8 to 1.9 N/m with the mesh and the thickness.", "The moments are sizes, for each element's outermost atoms, however deep those lie. Each is within a sphere whose radius is about 0.4 of its atom's shortest bond, so a change in that bond at the face changes the value by that alone.", "The cut breaks 11.0 Ti–Ga (2.78 Å), 11.0 Zr–Ga (3.01 Å), 11.0 Zr–Ti (3.35 Å), 11.0 Zr–Zr (3.36 Å), 5.5 Ga–Ga (3.17 Å) and 3.7 Ti–Ti (2.75 Å) bonds per nm², for the two new faces together.", "The slab's two sides differ, so its energy and stress are their means, and any pair of numbers is in the order of the terminations.", "The slab is bare and stoichiometric. A learned potential (PET-OMat) chose its cut and starting positions, from which r²SCAN relaxed it, with its middle held. A reconstruction may have been missed, and no other thickness was tried.", "The remaining notes are on the crystal's structure and ground state.", "r²SCAN can give a metal moments that are too large, or that the real one lacks, and can choose the wrong order."], "caution": "The crystal's structure or ground state is in some doubt; see the notes after the results.", "values": {"mean_surface_energy_J_per_m2": 1.84, "work_function_eV": [3.94, 3.27], "mean_tensile_surface_stress_averaged_over_directions_N_per_m": 0.5, "outer_atoms_move_out_from_slab_middle_A": [{"Zr": -0.14, "Ga": -0.15}, {"Ti": -0.2}], "moment_within_spheres_of_topmost_atoms_μB": [{"Ti": 0.39}, {"Ti": 1.27}], "their_moment_within_spheres_in_the_crystal_μB": [{"Ti": 0.59}, {"Ti": 0.59}]}, "structure": {"cell": {"a": 7.928, "c": 5.491}, "sites": [["Zr", "6g", 0.2443, 0, 0.25], ["Ti", "4d", "1/3", "2/3", 0], ["Ga", "6g", 0.5999, 0, 0.25]], "relaxed_in": "r²SCAN", "starting_structure": "a measured one from the Crystallography Open Database", "slab": {"atoms": 32, "thickness_A": 11.0, "surface_cell": {"a": 7.93, "b": 7.93, "gamma": 120.0}}}, "ground_state": {"method": "r²SCAN", "program": "dft", "energy_above_hull_meV_per_atom": 0, "magnetic_order": "ferromagnetic", "kind_of_order_is_decided_in_this_method": false}, "notes_on_the_results": {"notes": ["Another cut of this face gives 1.83 J/m².", "The remaining notes are on the crystal's structure and ground state.", "The magnetic order is undecided, since the lowest states are too close to rank with confidence."]}, "run_times": {"this_property": ["The learned potential PET-OMat, first guess at the structure, which DFT may not use (16 atoms): 9 s on 4 vCPUs (Intel Xeon).", "The learned potential PET-OMat, screening and relaxations of candidate slabs, 3 runs (at most 96 atoms): from 72 s (1 face) to 2.8 min (11 faces) on 16 vCPUs (AMD EPYC), summing to 5.2 min.", "r²SCAN relaxation in a fixed cell, 5 runs (spin-polarised, cell with vacuum): from 71 s (32 atoms, 25 k-points, 5 steps) to 11 min (48 atoms, 20 k-points, 7 steps) on 16 vCPUs (AMD EPYC), summing to 19 min.", "r²SCAN single point, 9 runs (spin-polarised): from 27 s (16 atoms, 588 k-points) to 9.7 min (48 atoms, 42 k-points, cell with vacuum) on 16 vCPUs (AMD EPYC), summing to 26 min.", "Together these used 13 vCPU-hours.", "These runs were for 5 cuts of its faces together."]}}